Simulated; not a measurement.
{"step": "CH2CO* → CH2C* + O*", "face": "IrSi(011)", "about": "Part of a network of reactions for the thermal atomic layer deposition of IrSi on itself. The slab was cut from the crystal at rev-vdW-DF2's lattice (a = 5.556, b = 3.295, c = 6.265 Å), and is 7.4 Å thick, with its lowest 50% of atoms held and Si outermost. In rev-vdW-DF2 it had the lowest surface energy, by only 1 to 3%, of 38 endings of 9 low-index faces that aren't polar, each in its smallest cell, at chemical potentials midway between those of the film's equilibria with its two neighbouring solids. In rev-vdW-DF2's tests of this slab with Cl, CO and an adatom, a finer k-mesh than the energies' moved an energy of adsorption by up to 0.03 eV (1.6%), and more held layers by 0.07 eV (4.1%), where the percentages are of those energies' mean size.", "method": "Plane-wave PAW DFT in our DFT code. rev-vdW-DF2 made the structures and vibrations, from starts that learned potentials proposed, and r²SCAN+rVV10, optB88-vdW and RPBE are single points on those structures. optB88-vdW is close kin to rev-vdW-DF2, so their agreement shows little, and RPBE has no dispersion, so it binds large fragments too weakly. A star marks what is adsorbed. Each fragment is alone in its cell on a clean face, where a film that grows is crowded and rough. Energies are electronic, with no zero-point energy unless they say so. The slab is Ir48Si48, with its lowest 48 atoms held, in a cell of 1.57 nm² by 25 Å, with a dipole correction. Its k-mesh is 2×2 shifted for structures and 2×2 shifted for energies, which are extrapolated from a Gaussian smearing of 0.2 eV. Each energy had a search for lower electronic states. rev-vdW-DF2's also tested for a magnet, and the other methods have spin only where it found one. Wavenumbers are with the slab held still, so by the reduced mass the stretch of a bond to one of its atoms is too low, by up to about half where that atom is much the lighter. Reactants and products are each at their lowest found, and apart, from runs that aren't among those timed here. Free molecules and solids were relaxed in rev-vdW-DF2 too, in cells and meshes of their own, and each method has one cutoff for them and the slab. Atoms count as bonded within 1.22 times the sum of their covalent radii plus 0.1 Å, and hollows of different stacking aren't told apart.", "search": "The learned potential PET-MAD began 18 scans and 40 guesses with the bonds half made, and refined the lowest, which it also tried at 24 other places. Another learned potential climbed from 32 copies of the lowest tops. DFT tried 3 of the lowest paths, and a lower one may exist. Moves between sites and conformers are taken to be faster than the step. One calculator jumped between all these structures, which is the likely cause of any warning on its trajectory's energy.", "known_errors": ["Against 15 barriers of small molecules on Ru, Rh, Ir and NiAl, derived from measurements (three are those of functionals that match molecular beams, one of them RPBE), the mean absolute error was 0.41 eV (46% of the mean size) in rev-vdW-DF2, 0.50 (55%) in r²SCAN+rVV10, 0.35 (39%) in optB88-vdW and 0.16 (18%) in RPBE. On average rev-vdW-DF2 put the 7 from the gas 0.56 eV (77%) too low, the 5 splittings on the surface 0.29 eV (31%) too low and the 3 recombinations 0.28 eV (22%) too high. In rev-vdW-DF2, 29 differences between them of over 0.2 eV (0.87 on average) were 58% off, and 86% had the right sign. So rev-vdW-DF2 missed our pass mark (0.2 eV and 25%, with differences under 50% off and 85% right in sign). RPBE met it. Trends between faces are barely tested. No measured case had a halogen, a precursor or a large ligand, or was on Mo or a silicide.", "A random 162 steps were searched again on PET-MAD alone, about three times as hard and from another seed. In rev-vdW-DF2 its top was over 0.1 eV lower (about 14% of a typical barrier) in 24, and that much higher in 11. Only 10 of the lower ones were converged saddles that lead to the products, and those were at most 0.5 eV lower.", "As a test of the program alone, VASP made r²SCAN+rVV10 single points on the same structures for 1099 steps of smaller fragments without spin. Its barriers differed from our DFT code's by a mean 0.004 eV (0.6% of their mean size), and by at most 0.03."], "outcome": "The top is a saddle that was converged on DFT's forces, with a negative curvature along its mode. DFT relaxations from its two sides gave the structures before and after it. Those could stop at 0.05 eV/Å, so either may be a shelf and no true minimum.", "top_above_the_reactants_eV": {"rev-vdW-DF2": 1.5, "r²SCAN+rVV10": 1.56, "optB88-vdW": 1.47, "RPBE": 1.44, "range": "0.12 eV, 8% of their mean size (0.09 eV without RPBE)"}, "top_above_the_free_molecule_eV": {"rev-vdW-DF2": -0.57, "r²SCAN+rVV10": -0.9, "optB88-vdW": -0.46, "RPBE": 0.2, "range": "1.10 eV, 207% of their mean size (0.44 eV without RPBE)", "signs": "differ, but only by RPBE's"}, "reaction_energy_eV": {"rev-vdW-DF2": 0.86, "r²SCAN+rVV10": 1.06, "optB88-vdW": 0.72, "RPBE": 0.81, "range": "0.34 eV, 39% of their mean size (0.34 eV without RPBE)", "signs": "agree"}, "rates": {"about": "By transition-state theory, at kT/h over the highest in free energy of the top and the two sides, with no tunnelling, diffusion or count of equivalent paths. Where two fragments meet, a constant is per site, and is to be multiplied by both coverages. The adsorbate's atoms vibrate harmonically on a rigid slab, with imaginary modes and those under 50 cm⁻¹ raised to that, which understates the entropy of what is loosely bound.", "°C": [200, 300, 400], "forward": {"rev-vdW-DF2_zero_point_change_to_the_top_eV": -0.06, "rev-vdW-DF2_prefactor_over_the_top_at_300_°C_per_s": "1.0e+13", "log10_rate_constant_per_s": {"rev-vdW-DF2": [-2.3, 0.4, 2.3], "r²SCAN+rVV10": [-3.0, -0.2, 1.9], "optB88-vdW": [-2.1, 0.6, 2.5], "RPBE": [-1.7, 0.9, 2.7], "range": [1.3, 1.1, 0.8], "range_without_RPBE": [0.9, 0.8, 0.6]}}, "backward": {"rev-vdW-DF2_zero_point_change_to_the_top_eV": -0.01, "rev-vdW-DF2_prefactor_over_the_top_at_300_°C_per_s": "6.3e+12", "log10_rate_constant_per_s": {"rev-vdW-DF2": [6.1, 7.3, 8.1], "r²SCAN+rVV10": [7.6, 8.5, 9.1], "optB88-vdW": [4.9, 6.3, 7.3], "RPBE": [6.2, 7.4, 8.2], "range": [2.7, 2.2, 1.8], "range_without_RPBE": [2.7, 2.2, 1.8]}}, "from_the_gas": {"about": "Of an ideal gas that is trapped at every collision, and then either leaves or takes this step, on 15 sites a nm².", "collisions_per_site_and_s_at_10_Pa": [12000.0, 11000.0, 10000.0], "log10_chance_per_collision": {"rev-vdW-DF2": [-0.2, -0.7, -1.3], "r²SCAN+rVV10": [0.0, 0.0, 0.0], "optB88-vdW": [-0.9, -1.6, -2.1], "RPBE": [-7.9, -7.4, -7.0], "range": [7.9, 7.4, 7.0], "range_without_RPBE": [0.9, 1.6, 2.1]}}}, "in_rev-vdW-DF2": {"apart": {"CH2CO*": "C to 1 Si; C to 1 Ir and 2 Si; O to 1 Si", "CH2C*": "C to 2 Ir and 1 Si; C to 1 Si", "O*": "O to 1 Ir and 1 Si"}, "along_the_path": {"before": {"eV_against_the_top_on_the_structures_mesh": -1.51, "parting_C4–O5_Å": 1.33, "bonded": "C to 1 Si; C to 1 Ir and 2 Si; O to 1 Si"}, "top": {"eV_against_the_top_on_the_structures_mesh": 0.0, "parting_C4–O5_Å": 2.17, "bonded": "C to 1 Si; C to 2 Ir and 2 Si; O to 1 Si"}, "after": {"eV_against_the_top_on_the_structures_mesh": -0.31, "parting_C4–O5_Å": 3.01, "bonded": "C to 1 Si; C to 2 Ir and 2 Si; O to 1 Si"}}, "at_the_top": {"bonds_to_the_slab_Å": {"C1–Si(s)": [1.93], "C4–Ir(s)": [1.96, 2.13], "C4–Si(s)": [2.17, 2.19], "O5–Si(s)": [1.57]}, "own_bonds_Å": {"C1–H2": 1.1, "C1–H3": 1.1, "C1–C4": 1.47}, "bader_charge_e": -2.14, "bader_charges_e": {"C1": -0.52, "H2": 0.06, "H3": 0.07, "C4": -0.48, "O5": -1.27}, "work_function_eV": {"clean": 4.95, "with_it": 5.16}, "d_band_centre_of_the_bonded_atoms_when_clean_eV": -2.11, "largest_move_of_a_slab_atom_Å": 0.72, "wavenumbers_cm-1": "85i 147 208 321 408 474 520 730 835 976 1006 1104 1386 2966 3038", "structure_Å": "C1 0.00 0.00 1.80; H2 0.93 -0.17 2.36; H3 -0.85 0.23 2.46; C4 -0.29 -0.98 0.74; O5 -1.18 -2.50 2.00; Si(s) 0.15 1.09 0.21; Ir(s) 0.71 -1.31 -0.91; Ir(s) -1.81 -0.28 -0.58; Si(s) -1.53 -2.76 0.49"}}, "notes": ["No barrier was sought between the gas and its adsorbed state."], "run_times": ["a search for a fragment's poses with the learned potential PET-MAD (101 atoms): 562 s on 16 vCPUs (Intel Xeon).", "a search for a step's saddles with the learned potential PET-MAD (101 atoms): 745 s on 16 vCPUs (AMD EPYC).", "rev-vdW-DF2 search for a saddle and its ends in our DFT code, with the learned potential PET-MAD choosing the steps, 2 runs (101 atoms): 685 to 1,530 s each on 16 vCPUs (AMD EPYC).", "rev-vdW-DF2 relaxation of a slab in our DFT code (96 atoms): 55 s on 16 vCPUs (AMD EPYC).", "rev-vdW-DF2 single point on a slab in our DFT code, with a search for lower electronic states, 3 runs (96 to 101 atoms): 29 to 333 s each on 16 vCPUs (AMD EPYC, Intel Xeon).", "r²SCAN+rVV10 single point on a slab in our DFT code, with a search for lower electronic states, 2 runs (96 to 101 atoms): 116 to 130 s each on 16 vCPUs (AMD EPYC).", "optB88-vdW single point on a slab in our DFT code, with a search for lower electronic states, 2 runs (96 to 101 atoms): 31 to 62 s each on 16 vCPUs (AMD EPYC, Intel Xeon).", "RPBE single point on a slab in our DFT code, with a search for lower electronic states, 2 runs (96 to 101 atoms): 21 to 29 s each on 16 vCPUs (AMD EPYC).", "searches for saddles and their ends with a learned potential, and not DFT (101 atoms): 20 s on one shared H100.", "rev-vdW-DF2 force constants of an adsorbate by finite differences in our DFT code (101 atoms): 840 s on 16 vCPUs (AMD EPYC)."]}